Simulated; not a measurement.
{"formula": "NaClO3", "space_group": "P2_13", "property": "relaxed structure and ground state", "method": {"name": "PBE", "program": "dft", "in_general": "The crystal is relaxed with density functional theory in a plane-wave PAW code, using PBE, a GGA functional, with spin. DFT starts from a learned potential's guess (PET-MAD or PET-OMat) where that lies near the starting structure, and from the starting structure too where the guess goes far. A few collinear magnetic orders are tried wherever a moment survives, and the relaxation keeps the starting symmetry unless such an order lowers it. All this is at 0 K, for perfectly ordered crystals, without zero-point energy, spin–orbit coupling, a Hubbard U or long-range dispersion forces."}, "values": {"volume_Å3_per_atom": 15.11, "density_g_per_cm3": 2.34, "formation_energy_eV_per_atom": -0.66, "band_gap_eV": 5.59, "least_direct_gap_eV": 5.59, "magnetic_order": "none"}, "structure": {"cell": {"a": 6.711}, "sites": [["Na", "4a", 0.0671, 0.0671, 0.0671], ["Cl", "4a", 0.4189, 0.4189, 0.4189], ["O", "12b", 0.0015, 0.1947, 0.4047]], "relaxed_in": "PBE", "starting_structure": "a measured one from the Crystallography Open Database", "before_relaxation": {"space_group": "P2_13", "cell": {"a": 6.57}, "sites": [["Na", "4a", 0.064, 0.064, 0.064], ["Cl", "4a", 0.417, 0.417, 0.417], ["O", "12b", 0, 0.197, 0.408]]}}, "measured": ["Measured at an unlisted temperature: a = 6.570 Å (Zeitschrift für Kristallographie 71, 517, 1929; COD 1010216). Cells that old were often given in kX units, and so may be 0.2% too short. The relaxed volume is 6.6% larger. In the measured cell, the relaxed fractional coordinates put every atom within 0.04 Å of its measured place."], "notes_on_the_results": {"notes": ["Relaxed NaClO₃: space group P2_13, 20 atoms in the primitive cell, 15.11 Å³ per atom, 2.34 g/cm³", "Neighbours: Na has 6 O (3 at 2.46 and 3 at 2.55 Å) [NaO₆ octahedron, angles 85 to 104°]. Cl has 3 O at 1.51 Å. O has 1 Cl at 1.51 Å and 2 Na at 2.46 and 2.55 Å.", "Formation energy: −0.660 eV per atom, from bcc Na (space group Im-3m), Cl₂ molecules and O₂ molecules.", "Magnetism: no moments survive from a start with parallel spins.", "Band gap (PBE): 5.59 eV, direct, at a point near k = (0.39, 0, 0). The valence bands are as high at X, to within 0.01 eV. Here k is in the reciprocal axes of the conventional cell."]}, "run_times": {"this_calculation": ["PBE single point, 2 runs (20 atoms): 6 s (128 k-points) and 8 s (32 k-points, spin-polarised) on 4 vCPUs (Intel Xeon).", "PBE relaxation (20 atoms, 32 k-points, 8 steps): 53 s on 4 vCPUs (Intel Xeon).", "PBE single point with band energies, 2 runs (20 atoms, 32 k-points): 9 s (bands at 13 k-points) and 19 s (bands at 33 k-points) on 4 vCPUs (Intel Xeon).", "Together these used 6.3 vCPU-minutes."]}}